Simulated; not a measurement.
{"formula": "YWB3", "space_group": "P2_1/m", "property": "relaxed structure and formation energy", "method": {"name": "r²SCAN", "program": "dft", "known_error": "On alloys and other crystals with few anions or none in our tests, it missed measured formation enthalpies by 0.05 eV per atom and volumes by 1.5% on average. Its competing phases and elements may have used one too. Put on one zero, their energies agreed within 0.13 meV per atom in nine of ten, but about one magnetic run in fifty ended in another state."}, "notes": ["A learned potential took the relaxation's first steps, and DFT finished it. No distortion of lower symmetry was looked for, except any that an order of spins or orbitals brings, so the crystal may be unstable against one.", "The values with spin–orbit coupling rest on a further run, with no atom moved. All the others leave it out.", "The hull is built from a list of measured and predicted phases of these elements, in the same method. Most of those were relaxed by a learned potential and then loosely by DFT, which in a few left the potential's cell as it was.", "In our tests the cohesive energies of 22 transition metals missed by 0.4 eV per atom on average, and a compound carries its elements' errors in proportion.", "The states at the Fermi level are averaged over about 0.1 eV.", "A label such as B1 counts that element's sites, in the structure's order.", "Our list of phases has no other structure of this formula, so none was compared."], "structure": {"cell": {"a": 5.438, "b": 3.159, "c": 6.831, "beta": 102.42}, "sites": [["Y", "2e", 0.1729, 0.25, 0.2078], ["W", "2e", 0.313, 0.25, 0.7195], ["B", "2e", 0.5847, 0.25, 0.0255], ["B", "2e", 0.5877, 0.25, 0.5052], ["B", "2e", 0.9166, 0.25, 0.5072]], "relaxed_in": "r²SCAN", "before_relaxation": {"source": "a calculated one, made by putting other elements into a structure from the Materials Project or the Crystallography Open Database and relaxing it with the learned potential PET-OMat", "space_group": "P2_1/m", "cell": {"a": 5.496, "b": 3.149, "c": 6.777, "beta": 101.55}, "sites": [["Y", "2e", 0.1777, 0.25, 0.2031], ["W", "2e", 0.308, 0.25, 0.7204], ["B", "2e", 0.5782, 0.25, 0.0241], ["B", "2e", 0.589, 0.25, 0.5083], ["B", "2e", 0.9168, 0.25, 0.5085]]}}, "values": {"formation_energy_eV_per_atom": -0.61, "energy_above_hull_meV_per_atom": 0, "cohesive_energy_eV_per_atom": 6.74, "band_gap_eV": 0.0, "states_at_fermi_level_per_eV_per_atom": 0.22, "unenhanced_sommerfeld_coefficient_mJ_per_K2_per_mol_of_atoms": 0.51, "density_g_per_cm3": 8.85, "volume_Å3_per_atom": 11.46, "magnetic_order": "none", "formation_energy_with_spin_orbit_eV_per_atom": -0.6, "band_gap_with_spin_orbit_eV": 0.0, "states_at_fermi_level_with_spin_orbit_per_eV_per_atom": 0.21, "dimensions_of_bonding": 3, "is_polar": false, "nearest_neighbours_Å": {"B–B": 1.79, "W–B": 2.29, "Y–B": 2.63}, "neighbours": {"Y": "10 B (9 at 2.63 to 2.79 and 1 at 3.17 Å), 6 W at 3.16 to 3.58 Å and 4 Y (2 at 3.16 and 2 at 3.43 Å)", "W": "9 B at 2.29 to 2.37 Å, 6 Y at 3.16 to 3.58 Å and 2 W at 3.16 Å", "B1": "2 B at 1.82 Å (120° apart), 3 W (1 at 2.29 and 2 at 2.33 Å) and 4 Y (2 at 2.77, 1 at 2.79 and 1 at 3.17 Å)", "B2": "3 B (1 at 1.79 and 2 at 1.84 Å), 3 W (1 at 2.31 and 2 at 2.35 Å) and 3 Y (2 at 2.63 and 1 at 2.69 Å)", "B3": "3 B (1 at 1.79 and 2 at 1.83 Å), 3 W (1 at 2.32 and 2 at 2.37 Å) and 3 Y (2 at 2.63 and 1 at 2.71 Å)"}, "lowest_mixture_of_other_formulas": [{"formula": "YWB4", "space_group": "Pbam", "share_of_atoms": 0.48, "formation_energy_eV_per_atom": -0.636, "structure_is_from": "the Materials Project"}, {"formula": "Y3WB7", "space_group": "Cmcm", "share_of_atoms": 0.44, "formation_energy_eV_per_atom": -0.637, "structure_is_from": "the Materials Project"}, {"formula": "W", "share_of_atoms": 0.08}], "energy_above_that_mixture_meV_per_atom": -24}, "notes_on_the_results": {"notes": ["The formation energy is relative to hcp Y (ferromagnetic in r²SCAN, unlike the real metal; the moments lower it by about 40 meV per atom), bcc W and α-rhombohedral B.", "The relaxed crystal is itself among the listed phases, one from OQMD.", "No lower state came from starting with parallel spins.", "Its electrons could fill whole bands, but these overlap the next by at least 0.95 eV."]}, "run_times": {"relaxation_and_ground_state": ["The learned potential PET-MAD, first guess at the structure, which DFT may not use (10 atoms): 16 s on 4 vCPUs (AMD EPYC).", "r²SCAN single point, 2 runs (10 atoms): 9 s (270 k-points, light settings) and 13 s (80 k-points, spin-polarised) on 4 vCPUs (AMD EPYC).", "r²SCAN single point, 3 runs (10 atoms): from 8 s to 9 s (both of those: 270 k-points, spin-polarised, light settings) on 16 vCPUs (AMD EPYC), summing to 26 s.", "r²SCAN relaxation, 2 runs (10 atoms): 10 s (320 k-points, 6 steps) and 14 s (792 k-points, 4 steps) on 16 vCPUs (AMD EPYC).", "r²SCAN single point with band energies (10 atoms, 378 k-points, bands at 516 k-points): 17 s on 16 vCPUs (AMD EPYC).", "r²SCAN single point with density of states (10 atoms, 189 k-points, 1,512-point k-mesh for the density of states): 9 s on 16 vCPUs (AMD EPYC).", "r²SCAN+SOC single point with density of states (10 atoms, 189 k-points, 1,512-point k-mesh for the density of states): 23 s on 16 vCPUs (AMD EPYC).", "Together these used 29 vCPU-minutes."]}}